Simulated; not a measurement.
{"material": "amorphous Hf₂Nd₂O₇ on 4H-SiC", "family": "amorphous insulators on GaN and silicon carbide", "design": {"channel": "4H-SiC", "host": "Nd", "guest": "Hf", "share": 0.5, "nitrogen": 0}, "what": "one periodic stack of amorphous Hf₂Nd₂O₇ and 4H-SiC(0001), with two interfaces", "formula": "Hf16Nd16C120H24O68Si120", "method": "Quenched from the melt with the learned potential PET-MAD, and partly relaxed in r²SCAN (our DFT code) with the channel's inner planes held. The barriers use this stack's line-up, HSE06 edges for the channel, and dielectric-dependent PBE0 edges for the vibrating glass. The channel is two mirrored halves, whose backs are capped with hydrogen and face each other across a gap.", "check_against_measurements": {"summary": "Barriers for holes were compared with 18 photoemission values from three groups, mostly of simple oxides on GaN. A change of insulator within one group's values was 0.63 eV off, against 1.03 eV for predicting no change, but among the metal oxides alone it was hardly better than predicting no change. Barriers for electrons failed the same check (1.6 eV off, no better than no change), and oxynitrides, the interface's own dipole and the other properties are unchecked.", "properties": {"barrier for holes": {"bar": "missed, with an error in a change of 0.63 eV, where 0.5 was allowed and predicting no change gives 1.03", "least_change_taken_as_resolved": "0.65 eV"}}, "failed": {"barrier for electrons": "an error in a change of 1.63 eV, against a bar of 0.50 and 1.60 for predicting no change"}}, "known_limit": "Against 12 measured cases on GaN and SiC, ten of this method's conduction edges were within about 0.8 eV, as often high as low. MgO's was about 3 eV too low, and that of an oxide of Al and Ti 1.5 eV too high. So a change in the barrier for electrons between insulators was no better than predicting none. Where our DFT code holds a lanthanide's 4f shell in the core, it uses pslibrary's PAW files with an added f projector. That projector was set by agreement with VASP, so a repeat in VASP isn't wholly independent.", "caveats": ["The learned potential treated Nd as La. DFT has Nd with its 4f shell in the core, so the edges leave out any 4f levels.", "By our own rule, a cell is partly crystallised if its cations' strongest Bragg peak is over half a perfect crystal's. Glassy ones have 0.15 to 0.4 of it, and some lie between.", "The hybrid's gaps of these glasses can miss those of real films by about 2 eV either way. Silica's is 9.9 eV against a measured 8.9 (Afanas'ev and Stesmans, 2000), and MgO's barriers on GaN are 2.3 eV for holes and 0.1 for electrons, against a measured 1.2 and 2.8 (Supardan and colleagues, 2019)."], "against_photoemission": "This very pair wasn't compared. In the check's Al₂Hf₂O₇ on 4H-SiC, the insulator's conduction edge over the channel's valence edge is 0.24 eV below one group's measured value, and the barrier for holes is 1.01 eV above one group's measured value. In the check's HfO₂ on 4H-SiC, the insulator's conduction edge over the channel's valence edge is 0.23 eV above one group's measured value, and the barrier for holes is 0.57 eV above one group's measured value. This design may miss by another amount.", "quench_ps": 13.8, "partly_crystallised": false, "strongest_bragg_peak_of_the_cations": 0.396, "barriers_ev": {"electrons": 1.136, "holes": 1.377}, "r2scan_gap_at_one_k_point_ev": 1.427, "largest_force_left_ev_angstrom": 0.177, "structure_from_learned_potential": {"lattice_angstrom": [[9.228, 5.328, 0.0], [-9.228, 5.328, 0.0], [0.0, 0.0, 44.328]], "sites_fractional": [["Si", 0.9979, 0.5065, 0.6184], ["Si", 0.1649, 0.8352, 0.6093], ["Si", 0.0027, 0.0003, 0.6182], ["Si", 0.1672, 0.3354, 0.6191], ["Si", 0.3351, 0.6652, 0.6175], ["Si", 0.3345, 0.1712, 0.6195], ["Si", 0.4986, 0.5016, 0.6187], ["Si", 0.6655, 0.8356, 0.6176], ["Si", 0.4987, 0.9989, 0.6189], ["Si", 0.6663, 0.3366, 0.6191], ["Si", 0.827, 0.6663, 0.6177], ["Si", 0.8325, 0.164, 0.6222], ["C", 0.1684, 0.6679, 0.6032], ["C", 0.3337, 0.004, 0.6039], ["C", 0.1678, 0.1689, 0.6043], ["C", 0.3329, 0.4997, 0.6036], ["C", 0.4985, 0.8342, 0.6036], ["C", 0.4999, 0.3354, 0.6043], ["C", 0.6636, 0.6676, 0.6035], ["C", 0.8349, 0.0014, 0.6046], ["C", 0.6666, 0.1675, 0.6059], ["C", 0.831, 0.5016, 0.6036], ["C", 0.9955, 0.831, 0.603], ["C", 0.9981, 0.3358, 0.6063], ["Si", 0.167, 0.6661, 0.5604], ["Si", 0.3342, 0.0016, 0.5608], ["Si", 0.1671, 0.1677, 0.5618], ["Si", 0.3335, 0.4997, 0.5614], ["Si", 0.5001, 0.8335, 0.5613], ["Si", 0.4999, 0.3339, 0.5618], ["Si", 0.6657, 0.6664, 0.5613], ["Si", 0.8337, 0.001, 0.562], ["Si", 0.6673, 0.1669, 0.5625], ["Si", 0.8323, 0.4996, 0.5614], ["Si", 0.9984, 0.8327, 0.5603], ["Si", 0.9989, 0.333, 0.5626], ["C", 0.1667, 0.5, 0.5473], ["C", 0.3333, 0.8333, 0.5473], ["C", 0.1667, 1.0, 0.5473], ["C", 0.3333, 0.3333, 0.5473], ["C", 0.5, 0.6667, 0.5473], ["C", 0.5, 0.1667, 0.5473], ["C", 0.6667, 0.5, 0.5473], ["C", 0.8333, 0.8333, 0.5473], ["C", 0.6667, 1.0, 0.5473], ["C", 0.8333, 0.3333, 0.5473], ["C", 0.0, 0.6667, 0.5473], ["C", 0.0, 0.1667, 0.5473], ["Si", 0.1667, 0.5, 0.5046], ["Si", 0.3333, 0.8333, 0.5046], ["Si", 0.1667, 1.0, 0.5046], ["Si", 0.3333, 0.3333, 0.5046], ["Si", 0.5, 0.6667, 0.5046], ["Si", 0.5, 0.1667, 0.5046], ["Si", 0.6667, 0.5, 0.5046], ["Si", 0.8333, 0.8333, 0.5046], ["Si", 0.6667, 1.0, 0.5046], ["Si", 0.8333, 0.3333, 0.5046], ["Si", 0.0, 0.6667, 0.5046], ["Si", 0.0, 0.1667, 0.5046], ["C", 0.1667, 0.6667, 0.4904], ["C", 0.3333, 0.0, 0.4904], ["C", 0.1667, 0.1667, 0.4904], ["C", 0.3333, 0.5, 0.4904], ["C", 0.5, 0.8333, 0.4904], ["C", 0.5, 0.3333, 0.4904], ["C", 0.6667, 0.6667, 0.4904], ["C", 0.8333, 0.0, 0.4904], ["C", 0.6667, 0.1667, 0.4904], ["C", 0.8333, 0.5, 0.4904], ["C", 0.0, 0.8333, 0.4904], ["C", 0.0, 0.3333, 0.4904], ["Si", 0.1667, 0.6667, 0.4478], ["Si", 0.3333, 0.0, 0.4478], ["Si", 0.1667, 0.1667, 0.4478], ["Si", 0.3333, 0.5, 0.4478], ["Si", 0.5, 0.8333, 0.4478], ["Si", 0.5, 0.3333, 0.4478], ["Si", 0.6667, 0.6667, 0.4478], ["Si", 0.8333, 0.0, 0.4478], ["Si", 0.6667, 0.1667, 0.4478], ["Si", 0.8333, 0.5, 0.4478], ["Si", 0.0, 0.8333, 0.4478], ["Si", 0.0, 0.3333, 0.4478], ["C", 1.0, 0.5, 0.4337], ["C", 0.1667, 0.8333, 0.4337], ["C", 0.0, 0.0, 0.4337], ["C", 0.1667, 0.3333, 0.4337], ["C", 0.3333, 0.6667, 0.4337], ["C", 0.3333, 0.1667, 0.4337], ["C", 0.5, 0.5, 0.4337], ["C", 0.6667, 0.8333, 0.4337], ["C", 0.5, 1.0, 0.4337], ["C", 0.6667, 0.3333, 0.4337], ["C", 0.8333, 0.6667, 0.4337], ["C", 0.8333, 0.1667, 0.4337], ["Si", 1.0, 0.5, 0.391], ["Si", 0.1667, 0.8333, 0.391], ["Si", 0.0, 0.0, 0.391], ["Si", 0.1667, 0.3333, 0.391], ["Si", 0.3333, 0.6667, 0.391], ["Si", 0.3333, 0.1667, 0.391], ["Si", 0.5, 0.5, 0.391], ["Si", 0.6667, 0.8333, 0.391], ["Si", 0.5, 1.0, 0.391], ["Si", 0.6667, 0.3333, 0.391], ["Si", 0.8333, 0.6667, 0.391], ["Si", 0.8333, 0.1667, 0.391], ["C", 0.1667, 0.6667, 0.3768], ["C", 0.3333, 0.0, 0.3768], ["C", 0.1667, 0.1667, 0.3768], ["C", 0.3333, 0.5, 0.3768], ["C", 0.5, 0.8333, 0.3768], ["C", 0.5, 0.3333, 0.3768], ["C", 0.6667, 0.6667, 0.3768], ["C", 0.8333, 0.0, 0.3768], ["C", 0.6667, 0.1667, 0.3768], ["C", 0.8333, 0.5, 0.3768], ["C", 0.0, 0.8333, 0.3768], ["C", 0.0, 0.3333, 0.3768], ["H", 0.1667, 0.6667, 0.3526], ["H", 0.3333, 0.0, 0.3526], ["H", 0.1667, 0.1667, 0.3526], ["H", 0.3333, 0.5, 0.3526], ["H", 0.5, 0.8333, 0.3526], ["H", 0.5, 0.3333, 0.3526], ["H", 0.6667, 0.6667, 0.3526], ["H", 0.8333, 0.0, 0.3526], ["H", 0.6667, 0.1667, 0.3526], ["H", 0.8333, 0.5, 0.3526], ["H", 0.0, 0.8333, 0.3526], ["H", 0.0, 0.3333, 0.3526], ["Si", 0.0078, 0.5041, 0.9986], ["Si", 0.1681, 0.8374, 0.9985], ["Si", 0.0017, 0.0016, 0.0042], ["Si", 0.1651, 0.3284, 0.0003], ["Si", 0.3376, 0.6764, 0.9991], ["Si", 0.3384, 0.1689, 0.9987], ["Si", 0.5027, 0.5074, 0.9986], ["Si", 0.6668, 0.8369, 0.0008], ["Si", 0.5104, 0.0086, 0.9987], ["Si", 0.672, 0.3366, 0.9974], ["Si", 0.8298, 0.6727, 0.9997], ["Si", 0.8379, 0.1712, 0.999], ["C", 0.1697, 0.6722, 0.0138], ["C", 0.3377, 0.0026, 0.0129], ["C", 0.1721, 0.1674, 0.0152], ["C", 0.333, 0.5029, 0.0127], ["C", 0.5025, 0.8395, 0.0145], ["C", 0.5041, 0.3383, 0.0123], ["C", 0.6655, 0.6698, 0.0151], ["C", 0.8349, 0.0039, 0.0145], ["C", 0.6726, 0.173, 0.014], ["C", 0.8371, 0.5049, 0.0122], ["C", 0.0011, 0.8335, 0.0146], ["C", 0.0025, 0.3357, 0.0142], ["Si", 0.1672, 0.6678, 0.0563], ["Si", 0.3342, 0.0002, 0.056], ["Si", 0.1677, 0.1665, 0.0573], ["Si", 0.3334, 0.5008, 0.056], ["Si", 0.4999, 0.8344, 0.0567], ["Si", 0.5009, 0.3343, 0.0558], ["Si", 0.666, 0.6666, 0.057], ["Si", 0.8336, 0.0009, 0.0571], ["Si", 0.6677, 0.1681, 0.0564], ["Si", 0.8338, 0.5005, 0.0557], ["Si", 0.0003, 0.8331, 0.0571], ["Si", 0.0001, 0.3339, 0.0566], ["C", 0.1667, 0.5, 0.0709], ["C", 0.3333, 0.8333, 0.0709], ["C", 0.1667, 1.0, 0.0709], ["C", 0.3333, 0.3333, 0.0709], ["C", 0.5, 0.6667, 0.0709], ["C", 0.5, 0.1667, 0.0709], ["C", 0.6667, 0.5, 0.0709], ["C", 0.8333, 0.8333, 0.0709], ["C", 0.6667, 1.0, 0.0709], ["C", 0.8333, 0.3333, 0.0709], ["C", 0.0, 0.6667, 0.0709], ["C", 0.0, 0.1667, 0.0709], ["Si", 0.1667, 0.5, 0.1136], ["Si", 0.3333, 0.8333, 0.1136], ["Si", 0.1667, 1.0, 0.1136], ["Si", 0.3333, 0.3333, 0.1136], ["Si", 0.5, 0.6667, 0.1136], ["Si", 0.5, 0.1667, 0.1136], ["Si", 0.6667, 0.5, 0.1136], ["Si", 0.8333, 0.8333, 0.1136], ["Si", 0.6667, 1.0, 0.1136], ["Si", 0.8333, 0.3333, 0.1136], ["Si", 0.0, 0.6667, 0.1136], ["Si", 0.0, 0.1667, 0.1136], ["C", 0.1667, 0.6667, 0.1278], ["C", 0.3333, 0.0, 0.1278], ["C", 0.1667, 0.1667, 0.1278], ["C", 0.3333, 0.5, 0.1278], ["C", 0.5, 0.8333, 0.1278], ["C", 0.5, 0.3333, 0.1278], ["C", 0.6667, 0.6667, 0.1278], ["C", 0.8333, 0.0, 0.1278], ["C", 0.6667, 0.1667, 0.1278], ["C", 0.8333, 0.5, 0.1278], ["C", 0.0, 0.8333, 0.1278], ["C", 0.0, 0.3333, 0.1278], ["Si", 0.1667, 0.6667, 0.1704], ["Si", 0.3333, 0.0, 0.1704], ["Si", 0.1667, 0.1667, 0.1704], ["Si", 0.3333, 0.5, 0.1704], ["Si", 0.5, 0.8333, 0.1704], ["Si", 0.5, 0.3333, 0.1704], ["Si", 0.6667, 0.6667, 0.1704], ["Si", 0.8333, 0.0, 0.1704], ["Si", 0.6667, 0.1667, 0.1704], ["Si", 0.8333, 0.5, 0.1704], ["Si", 0.0, 0.8333, 0.1704], ["Si", 0.0, 0.3333, 0.1704], ["C", 1.0, 0.5, 0.1845], ["C", 0.1667, 0.8333, 0.1845], ["C", 0.0, 0.0, 0.1845], ["C", 0.1667, 0.3333, 0.1845], ["C", 0.3333, 0.6667, 0.1845], ["C", 0.3333, 0.1667, 0.1845], ["C", 0.5, 0.5, 0.1845], ["C", 0.6667, 0.8333, 0.1845], ["C", 0.5, 1.0, 0.1845], ["C", 0.6667, 0.3333, 0.1845], ["C", 0.8333, 0.6667, 0.1845], ["C", 0.8333, 0.1667, 0.1845], ["Si", 1.0, 0.5, 0.2272], ["Si", 0.1667, 0.8333, 0.2272], ["Si", 0.0, 0.0, 0.2272], ["Si", 0.1667, 0.3333, 0.2272], ["Si", 0.3333, 0.6667, 0.2272], ["Si", 0.3333, 0.1667, 0.2272], ["Si", 0.5, 0.5, 0.2272], ["Si", 0.6667, 0.8333, 0.2272], ["Si", 0.5, 1.0, 0.2272], ["Si", 0.6667, 0.3333, 0.2272], ["Si", 0.8333, 0.6667, 0.2272], ["Si", 0.8333, 0.1667, 0.2272], ["C", 0.1667, 0.6667, 0.2414], ["C", 0.3333, 0.0, 0.2414], ["C", 0.1667, 0.1667, 0.2414], ["C", 0.3333, 0.5, 0.2414], ["C", 0.5, 0.8333, 0.2414], ["C", 0.5, 0.3333, 0.2414], ["C", 0.6667, 0.6667, 0.2414], ["C", 0.8333, 0.0, 0.2414], ["C", 0.6667, 0.1667, 0.2414], ["C", 0.8333, 0.5, 0.2414], ["C", 0.0, 0.8333, 0.2414], ["C", 0.0, 0.3333, 0.2414], ["H", 0.1667, 0.6667, 0.2656], ["H", 0.3333, 0.0, 0.2656], ["H", 0.1667, 0.1667, 0.2656], ["H", 0.3333, 0.5, 0.2656], ["H", 0.5, 0.8333, 0.2656], ["H", 0.5, 0.3333, 0.2656], ["H", 0.6667, 0.6667, 0.2656], ["H", 0.8333, 0.0, 0.2656], ["H", 0.6667, 0.1667, 0.2656], ["H", 0.8333, 0.5, 0.2656], ["H", 0.0, 0.8333, 0.2656], ["H", 0.0, 0.3333, 0.2656], ["O", 0.6214, 0.0223, 0.7583], ["O", 0.7091, 0.5792, 0.909], ["Hf", 0.8122, 0.9613, 0.8802], ["Hf", 0.9135, 0.819, 0.7441], ["O", 0.2302, 0.665, 0.8955], ["Hf", 0.8193, 0.1094, 0.7863], ["O", 0.153, 0.2977, 0.9644], ["O", 0.8325, 0.6669, 0.821], ["O", 0.6286, 0.1466, 0.8059], ["O", 0.197, 0.946, 0.9], ["O", 0.4573, 0.2921, 0.7723], ["O", 0.6017, 0.8527, 0.9011], ["O", 0.8942, 0.1801, 0.7444], ["O", 0.8277, 0.1452, 0.6585], ["Nd", 0.6262, 0.0416, 0.6993], ["O", 0.0266, 0.5086, 0.9622], ["O", 0.6538, 0.8289, 0.6541], ["O", 0.4958, 0.5056, 0.656], ["O", 0.8152, 0.6687, 0.6545], ["O", 0.5255, 0.3851, 0.8663], ["Nd", 0.0244, 0.1102, 0.6947], ["Hf", 0.6471, 0.7177, 0.93], ["O", 0.8624, 0.8848, 0.9152], ["Hf", 0.7262, 0.7716, 0.8079], ["Hf", 0.7306, 0.2029, 0.9292], ["O", 0.3667, 0.9965, 0.7769], ["O", 0.0601, 0.52, 0.7689], ["O", 0.9995, 0.0371, 0.858], ["Hf", 0.5775, 0.2033, 0.7636], ["O", 0.218, 0.461, 0.8465], ["Nd", 0.4947, 0.3497, 0.9241], ["O", 0.3334, 0.1655, 0.9618], ["O", 0.3202, 0.6535, 0.6541], ["O", 0.5321, 0.0258, 0.9622], ["O", 0.6707, 0.3562, 0.656], ["Nd", 0.1445, 0.8449, 0.8542], ["Nd", 0.217, 0.1234, 0.7809], ["O", 0.4827, 0.6513, 0.709], ["O", 0.6627, 0.839, 0.9647], ["O", 0.9431, 0.6422, 0.8759], ["Nd", 0.4757, 0.5143, 0.7591], ["O", 0.0694, 0.593, 0.8247], ["Hf", 0.8971, 0.5417, 0.7979], ["Hf", 0.1752, 0.4858, 0.8031], ["O", 0.7726, 0.3827, 0.7677], ["O", 0.8089, 0.8625, 0.7095], ["Hf", 0.6581, 0.6962, 0.6853], ["O", 0.896, 0.964, 0.7821], ["Hf", 0.9898, 0.3881, 0.7329], ["O", 0.5422, 0.2017, 0.7169], ["O", 0.8225, 0.1508, 0.8909], ["O", 0.2886, 0.1002, 0.8321], ["Nd", 0.9486, 0.6344, 0.9298], ["Nd", 0.1049, 0.0551, 0.9364], ["Hf", 0.7338, 0.5682, 0.8631], ["O", 0.9665, 0.2893, 0.8091], ["Nd", 0.2303, 0.8011, 0.6758], ["O", 0.3808, 0.8955, 0.7116], ["Hf", 0.4958, 0.3167, 0.6873], ["O", 0.7729, 0.4141, 0.8386], ["O", 0.1579, 0.8433, 0.9615], ["O", 0.3661, 0.3639, 0.709], ["O", 0.352, 0.1757, 0.656], ["O", 0.1771, 0.3404, 0.6556], ["O", 0.1244, 0.3394, 0.7133], ["O", 0.3418, 0.6926, 0.9624], ["O", 0.4786, 0.9829, 0.6551], ["O", 0.8498, 0.3948, 0.9102], ["Hf", 0.4814, 0.9172, 0.8001], ["O", 0.819, 0.6903, 0.9635], ["O", 0.4541, 0.5722, 0.907], ["O", 0.545, 0.1468, 0.9052], ["O", 0.5214, 0.6229, 0.8093], ["O", 0.1752, 0.5912, 0.7088], ["O", 0.5097, 0.5245, 0.9616], ["O", 0.6764, 0.3317, 0.9602], ["O", 0.4041, 0.9005, 0.8418], ["O", 0.0024, 0.5493, 0.6539], ["O", 0.8424, 0.3639, 0.7043], ["Nd", 0.3631, 0.8914, 0.926], ["Nd", 0.4389, 0.6865, 0.864], ["O", 0.6671, 0.5191, 0.7034], ["O", 0.8403, 0.1707, 0.9623], ["O", 0.98, 0.709, 0.7113], ["Nd", 0.2248, 0.2458, 0.8582], ["Hf", 0.2889, 0.4963, 0.6891], ["Hf", 0.8529, 0.5347, 0.6854], ["O", 0.2415, 0.3648, 0.7822], ["O", 0.0215, 0.9886, 0.6536], ["O", 0.0019, 0.7386, 0.7742], ["O", 0.2411, 0.2651, 0.9082], ["Nd", 0.2301, 0.489, 0.9319], ["O", 0.3364, 0.7052, 0.7875], ["O", 0.6767, 0.9345, 0.8155], ["O", 0.7086, 0.7537, 0.8571], ["Nd", 0.5395, 0.1823, 0.8513], ["Nd", 0.9649, 0.4158, 0.8652], ["Nd", 0.2145, 0.7663, 0.7502], ["O", 0.7177, 0.6912, 0.7648], ["O", 0.0997, 0.0046, 0.7357]]}, "structure_after_r2scan": {"lattice_angstrom": [[9.228, 5.328, 0.0], [-9.228, 5.328, 0.0], [0.0, 0.0, 44.328]], "sites_fractional": [["Si", 0.9975, 0.5033, 0.6188], ["Si", 0.1638, 0.8326, 0.6079], ["Si", 0.003, 0.9978, 0.6188], ["Si", 0.1654, 0.3306, 0.6192], ["Si", 0.3355, 0.661, 0.6178], ["Si", 0.3338, 0.1685, 0.6196], ["Si", 0.4971, 0.4977, 0.6188], ["Si", 0.665, 0.8321, 0.6187], ["Si", 0.4969, 0.9943, 0.6199], ["Si", 0.666, 0.333, 0.6193], ["Si", 0.8262, 0.6627, 0.6182], ["Si", 0.8307, 0.1592, 0.6235], ["C", 0.1686, 0.6661, 0.6038], ["C", 0.3327, 0.0005, 0.6044], ["C", 0.167, 0.1656, 0.6043], ["C", 0.3315, 0.4958, 0.6037], ["C", 0.4984, 0.8312, 0.6042], ["C", 0.4998, 0.3327, 0.6045], ["C", 0.663, 0.6648, 0.604], ["C", 0.8344, 0.9983, 0.6053], ["C", 0.6651, 0.1635, 0.6067], ["C", 0.831, 0.4989, 0.6039], ["C", 0.9948, 0.8282, 0.6032], ["C", 0.9967, 0.3324, 0.6068], ["Si", 0.1672, 0.6657, 0.5603], ["Si", 0.3343, 0.0013, 0.5607], ["Si", 0.167, 0.1673, 0.562], ["Si", 0.3336, 0.4992, 0.5615], ["Si", 0.5005, 0.833, 0.5618], ["Si", 0.4998, 0.3337, 0.5619], ["Si", 0.6655, 0.6658, 0.5617], ["Si", 0.8337, 0.0006, 0.5625], ["Si", 0.6671, 0.1658, 0.5629], ["Si", 0.832, 0.4989, 0.5616], ["Si", 0.9978, 0.8323, 0.5602], ["Si", 0.9981, 0.332, 0.5629], ["C", 0.1667, 0.5, 0.5473], ["C", 0.3333, 0.8333, 0.5473], ["C", 0.1667, 1.0, 0.5473], ["C", 0.3333, 0.3333, 0.5473], ["C", 0.5, 0.6667, 0.5473], ["C", 0.5, 0.1667, 0.5473], ["C", 0.6667, 0.5, 0.5473], ["C", 0.8333, 0.8333, 0.5473], ["C", 0.6667, 1.0, 0.5473], ["C", 0.8333, 0.3333, 0.5473], ["C", 0.0, 0.6667, 0.5473], ["C", 0.0, 0.1667, 0.5473], ["Si", 0.1667, 0.5, 0.5046], ["Si", 0.3333, 0.8333, 0.5046], ["Si", 0.1667, 1.0, 0.5046], ["Si", 0.3333, 0.3333, 0.5046], ["Si", 0.5, 0.6667, 0.5046], ["Si", 0.5, 0.1667, 0.5046], ["Si", 0.6667, 0.5, 0.5046], ["Si", 0.8333, 0.8333, 0.5046], ["Si", 0.6667, 1.0, 0.5046], ["Si", 0.8333, 0.3333, 0.5046], ["Si", 0.0, 0.6667, 0.5046], ["Si", 0.0, 0.1667, 0.5046], ["C", 0.1667, 0.6667, 0.4904], ["C", 0.3333, 0.0, 0.4904], ["C", 0.1667, 0.1667, 0.4904], ["C", 0.3333, 0.5, 0.4904], ["C", 0.5, 0.8333, 0.4904], ["C", 0.5, 0.3333, 0.4904], ["C", 0.6667, 0.6667, 0.4904], ["C", 0.8333, 0.0, 0.4904], ["C", 0.6667, 0.1667, 0.4904], ["C", 0.8333, 0.5, 0.4904], ["C", 0.0, 0.8333, 0.4904], ["C", 0.0, 0.3333, 0.4904], ["Si", 0.1667, 0.6667, 0.4478], ["Si", 0.3333, 0.0, 0.4478], ["Si", 0.1667, 0.1667, 0.4478], ["Si", 0.3333, 0.5, 0.4478], ["Si", 0.5, 0.8333, 0.4478], ["Si", 0.5, 0.3333, 0.4478], ["Si", 0.6667, 0.6667, 0.4478], ["Si", 0.8333, 0.0, 0.4478], ["Si", 0.6667, 0.1667, 0.4478], ["Si", 0.8333, 0.5, 0.4478], ["Si", 0.0, 0.8333, 0.4478], ["Si", 0.0, 0.3333, 0.4478], ["C", 1.0, 0.5, 0.4337], ["C", 0.1667, 0.8333, 0.4337], ["C", 0.0, 0.0, 0.4337], ["C", 0.1667, 0.3333, 0.4337], ["C", 0.3333, 0.6667, 0.4337], ["C", 0.3333, 0.1667, 0.4337], ["C", 0.5, 0.5, 0.4337], ["C", 0.6667, 0.8333, 0.4337], ["C", 0.5, 1.0, 0.4337], ["C", 0.6667, 0.3333, 0.4337], ["C", 0.8333, 0.6667, 0.4337], ["C", 0.8333, 0.1667, 0.4337], ["Si", 1.0, 0.5, 0.391], ["Si", 0.1667, 0.8333, 0.391], ["Si", 0.0, 0.0, 0.391], ["Si", 0.1667, 0.3333, 0.391], ["Si", 0.3333, 0.6667, 0.391], ["Si", 0.3333, 0.1667, 0.391], ["Si", 0.5, 0.5, 0.391], ["Si", 0.6667, 0.8333, 0.391], ["Si", 0.5, 1.0, 0.391], ["Si", 0.6667, 0.3333, 0.391], ["Si", 0.8333, 0.6667, 0.391], ["Si", 0.8333, 0.1667, 0.391], ["C", 0.1667, 0.6667, 0.3768], ["C", 0.3333, 0.0, 0.3768], ["C", 0.1667, 0.1667, 0.3768], ["C", 0.3333, 0.5, 0.3768], ["C", 0.5, 0.8333, 0.3768], ["C", 0.5, 0.3333, 0.3768], ["C", 0.6667, 0.6667, 0.3768], ["C", 0.8333, 0.0, 0.3768], ["C", 0.6667, 0.1667, 0.3768], ["C", 0.8333, 0.5, 0.3768], ["C", 0.0, 0.8333, 0.3768], ["C", 0.0, 0.3333, 0.3768], ["H", 0.1667, 0.6667, 0.3526], ["H", 0.3333, 0.0, 0.3526], ["H", 0.1667, 0.1667, 0.3526], ["H", 0.3333, 0.5, 0.3526], ["H", 0.5, 0.8333, 0.3526], ["H", 0.5, 0.3333, 0.3526], ["H", 0.6667, 0.6667, 0.3526], ["H", 0.8333, 0.0, 0.3526], ["H", 0.6667, 0.1667, 0.3526], ["H", 0.8333, 0.5, 0.3526], ["H", 0.0, 0.8333, 0.3526], ["H", 0.0, 0.3333, 0.3526], ["Si", 0.0054, 0.5031, 0.9992], ["Si", 0.1692, 0.8343, 0.9984], ["Si", 0.9999, 0.0014, 0.0095], ["Si", 0.167, 0.3328, 0.0003], ["Si", 0.3336, 0.6692, 0.9982], ["Si", 0.3335, 0.1636, 0.9985], ["Si", 0.5021, 0.503, 0.9993], ["Si", 0.6629, 0.8305, 0.0004], ["Si", 0.5081, 0.0051, 0.9987], ["Si", 0.671, 0.3361, 0.9972], ["Si", 0.83, 0.6709, 0.9992], ["Si", 0.8356, 0.1702, 0.9988], ["C", 0.1687, 0.6697, 0.0139], ["C", 0.3363, 1.0, 0.013], ["C", 0.1691, 0.167, 0.015], ["C", 0.3343, 0.5018, 0.0134], ["C", 0.4998, 0.8352, 0.0138], ["C", 0.5011, 0.3332, 0.0121], ["C", 0.6662, 0.6674, 0.0151], ["C", 0.832, 0.0009, 0.0139], ["C", 0.6707, 0.1713, 0.0137], ["C", 0.8355, 0.5038, 0.0124], ["C", 0.0015, 0.8341, 0.014], ["C", 0.001, 0.3342, 0.014], ["Si", 0.1677, 0.6675, 0.0562], ["Si", 0.3345, 0.9996, 0.0559], ["Si", 0.1679, 0.1673, 0.0578], ["Si", 0.3335, 0.5011, 0.0561], ["Si", 0.4989, 0.8329, 0.0562], ["Si", 0.5007, 0.333, 0.0556], ["Si", 0.6657, 0.6658, 0.0568], ["Si", 0.8321, 0.0003, 0.0575], ["Si", 0.6675, 0.1683, 0.0561], ["Si", 0.833, 0.5, 0.0557], ["Si", 0.0005, 0.8325, 0.0575], ["Si", 0.9997, 0.334, 0.0564], ["C", 0.1667, 0.5, 0.0709], ["C", 0.3333, 0.8333, 0.0709], ["C", 0.1667, 1.0, 0.0709], ["C", 0.3333, 0.3333, 0.0709], ["C", 0.5, 0.6667, 0.0709], ["C", 0.5, 0.1667, 0.0709], ["C", 0.6667, 0.5, 0.0709], ["C", 0.8333, 0.8333, 0.0709], ["C", 0.6667, 1.0, 0.0709], ["C", 0.8333, 0.3333, 0.0709], ["C", 0.0, 0.6667, 0.0709], ["C", 0.0, 0.1667, 0.0709], ["Si", 0.1667, 0.5, 0.1136], ["Si", 0.3333, 0.8333, 0.1136], ["Si", 0.1667, 1.0, 0.1136], ["Si", 0.3333, 0.3333, 0.1136], ["Si", 0.5, 0.6667, 0.1136], ["Si", 0.5, 0.1667, 0.1136], ["Si", 0.6667, 0.5, 0.1136], ["Si", 0.8333, 0.8333, 0.1136], ["Si", 0.6667, 1.0, 0.1136], ["Si", 0.8333, 0.3333, 0.1136], ["Si", 0.0, 0.6667, 0.1136], ["Si", 0.0, 0.1667, 0.1136], ["C", 0.1667, 0.6667, 0.1278], ["C", 0.3333, 0.0, 0.1278], ["C", 0.1667, 0.1667, 0.1278], ["C", 0.3333, 0.5, 0.1278], ["C", 0.5, 0.8333, 0.1278], ["C", 0.5, 0.3333, 0.1278], ["C", 0.6667, 0.6667, 0.1278], ["C", 0.8333, 0.0, 0.1278], ["C", 0.6667, 0.1667, 0.1278], ["C", 0.8333, 0.5, 0.1278], ["C", 0.0, 0.8333, 0.1278], ["C", 0.0, 0.3333, 0.1278], ["Si", 0.1667, 0.6667, 0.1704], ["Si", 0.3333, 0.0, 0.1704], ["Si", 0.1667, 0.1667, 0.1704], ["Si", 0.3333, 0.5, 0.1704], ["Si", 0.5, 0.8333, 0.1704], ["Si", 0.5, 0.3333, 0.1704], ["Si", 0.6667, 0.6667, 0.1704], ["Si", 0.8333, 0.0, 0.1704], ["Si", 0.6667, 0.1667, 0.1704], ["Si", 0.8333, 0.5, 0.1704], ["Si", 0.0, 0.8333, 0.1704], ["Si", 0.0, 0.3333, 0.1704], ["C", 1.0, 0.5, 0.1845], ["C", 0.1667, 0.8333, 0.1845], ["C", 0.0, 0.0, 0.1845], ["C", 0.1667, 0.3333, 0.1845], ["C", 0.3333, 0.6667, 0.1845], ["C", 0.3333, 0.1667, 0.1845], ["C", 0.5, 0.5, 0.1845], ["C", 0.6667, 0.8333, 0.1845], ["C", 0.5, 1.0, 0.1845], ["C", 0.6667, 0.3333, 0.1845], ["C", 0.8333, 0.6667, 0.1845], ["C", 0.8333, 0.1667, 0.1845], ["Si", 1.0, 0.5, 0.2272], ["Si", 0.1667, 0.8333, 0.2272], ["Si", 0.0, 0.0, 0.2272], ["Si", 0.1667, 0.3333, 0.2272], ["Si", 0.3333, 0.6667, 0.2272], ["Si", 0.3333, 0.1667, 0.2272], ["Si", 0.5, 0.5, 0.2272], ["Si", 0.6667, 0.8333, 0.2272], ["Si", 0.5, 1.0, 0.2272], ["Si", 0.6667, 0.3333, 0.2272], ["Si", 0.8333, 0.6667, 0.2272], ["Si", 0.8333, 0.1667, 0.2272], ["C", 0.1667, 0.6667, 0.2414], ["C", 0.3333, 0.0, 0.2414], ["C", 0.1667, 0.1667, 0.2414], ["C", 0.3333, 0.5, 0.2414], ["C", 0.5, 0.8333, 0.2414], ["C", 0.5, 0.3333, 0.2414], ["C", 0.6667, 0.6667, 0.2414], ["C", 0.8333, 0.0, 0.2414], ["C", 0.6667, 0.1667, 0.2414], ["C", 0.8333, 0.5, 0.2414], ["C", 0.0, 0.8333, 0.2414], ["C", 0.0, 0.3333, 0.2414], ["H", 0.1667, 0.6667, 0.2656], ["H", 0.3333, 0.0, 0.2656], ["H", 0.1667, 0.1667, 0.2656], ["H", 0.3333, 0.5, 0.2656], ["H", 0.5, 0.8333, 0.2656], ["H", 0.5, 0.3333, 0.2656], ["H", 0.6667, 0.6667, 0.2656], ["H", 0.8333, 0.0, 0.2656], ["H", 0.6667, 0.1667, 0.2656], ["H", 0.8333, 0.5, 0.2656], ["H", 0.0, 0.8333, 0.2656], ["H", 0.0, 0.3333, 0.2656], ["O", 0.613, 0.0134, 0.7591], ["O", 0.6766, 0.5469, 0.9099], ["Hf", 0.769, 0.9356, 0.8804], ["Hf", 0.9019, 0.7994, 0.7447], ["O", 0.2239, 0.6665, 0.8938], ["Hf", 0.8124, 0.0751, 0.7812], ["O", 0.1655, 0.3139, 0.9645], ["O", 0.7838, 0.6112, 0.8207], ["O", 0.5707, 0.1155, 0.8091], ["O", 0.1898, 0.9213, 0.8997], ["O", 0.4327, 0.2667, 0.7713], ["O", 0.5642, 0.8165, 0.9028], ["O", 0.8793, 0.1508, 0.7386], ["O", 0.8234, 0.1367, 0.6599], ["Nd", 0.6167, 0.0278, 0.7008], ["O", 0.0198, 0.5068, 0.9628], ["O", 0.6515, 0.8213, 0.6552], ["O", 0.4922, 0.4988, 0.6563], ["O", 0.8141, 0.6625, 0.655], ["O", 0.4816, 0.3559, 0.8672], ["Nd", 0.0073, 0.0865, 0.6959], ["Hf", 0.6188, 0.6906, 0.9308], ["O", 0.8403, 0.8727, 0.9141], ["Hf", 0.6957, 0.736, 0.8075], ["Hf", 0.7089, 0.1891, 0.9302], ["O", 0.3389, 0.9623, 0.7759], ["O", 0.0403, 0.4916, 0.7681], ["O", 0.9517, 0.0932, 0.8612], ["Hf", 0.5558, 0.1787, 0.7652], ["O", 0.1898, 0.4283, 0.8477], ["Nd", 0.4492, 0.3293, 0.9247], ["O", 0.3131, 0.151, 0.9622], ["O", 0.32, 0.6439, 0.6546], ["O", 0.5279, 0.0191, 0.9621], ["O", 0.6721, 0.3512, 0.6562], ["Nd", 0.1391, 0.7767, 0.8581], ["Nd", 0.2026, 0.0917, 0.782], ["O", 0.4775, 0.6331, 0.7104], ["O", 0.6568, 0.8261, 0.9644], ["O", 0.9129, 0.6297, 0.8777], ["Nd", 0.4543, 0.4839, 0.7586], ["O", 0.0284, 0.5403, 0.8267], ["Hf", 0.8805, 0.5206, 0.7965], ["Hf", 0.1557, 0.4599, 0.8034], ["O", 0.7445, 0.356, 0.7708], ["O", 0.8015, 0.8474, 0.7104], ["Hf", 0.6507, 0.6818, 0.6855], ["O", 0.8906, 0.9356, 0.7817], ["Hf", 0.9918, 0.3701, 0.7307], ["O", 0.5364, 0.1838, 0.717], ["O", 0.7266, 0.1006, 0.8885], ["O", 0.2465, 0.0552, 0.8335], ["Nd", 0.9042, 0.5834, 0.9287], ["Nd", 0.0902, 0.0032, 0.933], ["Hf", 0.7051, 0.5289, 0.8637], ["O", 0.9365, 0.2524, 0.8056], ["Nd", 0.2336, 0.7824, 0.6764], ["O", 0.375, 0.8687, 0.7138], ["Hf", 0.4984, 0.3041, 0.6876], ["O", 0.7298, 0.3616, 0.848], ["O", 0.1589, 0.8362, 0.9614], ["O", 0.3715, 0.353, 0.7095], ["O", 0.3529, 0.172, 0.6561], ["O", 0.1731, 0.3294, 0.6556], ["O", 0.1287, 0.3177, 0.7139], ["O", 0.3281, 0.6716, 0.9611], ["O", 0.471, 0.9736, 0.6561], ["O", 0.8876, 0.3633, 0.9111], ["Hf", 0.4611, 0.8955, 0.8014], ["O", 0.8298, 0.6922, 0.963], ["O", 0.413, 0.5359, 0.9099], ["O", 0.5159, 0.147, 0.9096], ["O", 0.4917, 0.595, 0.8095], ["O", 0.1693, 0.5682, 0.7092], ["O", 0.5154, 0.5153, 0.9627], ["O", 0.6806, 0.3372, 0.9594], ["O", 0.3935, 0.8625, 0.8442], ["O", 0.0067, 0.5475, 0.6544], ["O", 0.841, 0.3584, 0.7052], ["Nd", 0.3549, 0.872, 0.927], ["Nd", 0.4135, 0.6481, 0.865], ["O", 0.6686, 0.5096, 0.7036], ["O", 0.8302, 0.1633, 0.9622], ["O", 0.9867, 0.6986, 0.7123], ["Nd", 0.2033, 0.2197, 0.8584], ["Hf", 0.288, 0.4778, 0.6888], ["Hf", 0.855, 0.5291, 0.6856], ["O", 0.2209, 0.3362, 0.7837], ["O", 0.0222, 0.9818, 0.6541], ["O", 0.9879, 0.7158, 0.7755], ["O", 0.2041, 0.2175, 0.9081], ["Nd", 0.1763, 0.4666, 0.9294], ["O", 0.3051, 0.6783, 0.7896], ["O", 0.6599, 0.911, 0.8105], ["O", 0.6861, 0.7363, 0.8568], ["Nd", 0.4978, 0.1475, 0.8557], ["Nd", 0.9084, 0.3078, 0.86], ["Nd", 0.197, 0.7386, 0.7502], ["O", 0.6983, 0.6642, 0.7647], ["O", 0.0839, 0.9869, 0.7362]]}, "definitions": "The barrier for holes is the channel's valence edge less the insulator's, and that for electrons is the insulator's conduction edge less the channel's. By our own rule, the glass's valence edge passes over one filled level for every 20 anions, which in oxides usually puts it 0.2 to 0.7 eV under the highest, and with nitrogen can put it further. Its conduction edge passes over up to as many empty levels that are spread over fewer than ten atoms.", "run_times": ["r²SCAN and HSE06 on the channel's crystal in our DFT code (8 atoms): 8 s on 16 vCPUs (Intel Xeon).", "melt, quench and vibrations of the glass with PET-MAD, 6 runs (99 atoms): 936 to 2,551 s each on 4 vCPUs (AMD EPYC, Intel Xeon).", "r²SCAN relaxation of the glass in our DFT code, 6 runs (99 atoms): 188 to 785 s each on 16 vCPUs (AMD EPYC, Intel Xeon).", "levels of the glass in our DFT code, once with HSE06 and twice with dielectric-dependent PBE0, 6 runs (99 atoms): 411 to 823 s each on 16 vCPUs (AMD EPYC, Intel Xeon).", "melt and quench of the insulator on the channel with PET-MAD, 10 runs (268 atoms): 1,290 to 2,405 s each on 16 vCPUs (AMD EPYC).", "r²SCAN relaxation of the stack in our DFT code, 10 runs (364 atoms): 266 to 1,023 s each on 16 vCPUs (AMD EPYC, Intel Xeon)."]}